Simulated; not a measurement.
{"defect": "a vacancy of N", "place": "in the electrode's outer plane at interface 1", "stack": "amorphous Ta₂O₅ between TiN(001) electrodes with 5.2 more O per nm²", "series": ["The electrode's outermost N site at interface 1, in a stack of amorphous Ta₂O₅ between TiN(001) electrodes with 5.2 more O per nm², by what takes it", "A vacancy of N, in a stack of amorphous Ta₂O₅ between TiN(001) electrodes with 5.2 more O per nm², by its depth"], "model": "The clean cell has 282 atoms and an area of 116 Å², with sides of 10.8 and 10.8 Å. It repeats the electrode and the oxide with no vacuum, so it's a shorted capacitor with two interfaces, whose outer planes of metal are 21.3 Å apart. The electrode is 5 atomic planes of rock-salt TiN(001). It has r²SCAN's lattice. The oxide has 6 O atoms beyond its formula for each interface. So thin a glass lies partly in layers along the electrodes. The learned potential PET-MAD melted the oxide and cooled it over 19 ps to its bulk's density, with springs that kept the electrode whole and the layers from mixing. r²SCAN took the lowest of 3 such stacks, tried 28 local disturbances on it (none of the last round lowered it by over 0.06 eV), and relaxed its atoms and period. It is one model, and a real interface has many structures. A barrier comes from a straight line through the oxide's inner potentials, extended towards the metal, though in a glass they can bend. ", "method": "Plane-wave PAW DFT, with waves that fade out about a cutoff of 510 eV and end at 561, a shifted 2×2×1 k-mesh and 0.2 eV of Gaussian smearing, extrapolated to none. The meta-GGA r²SCAN relaxed all the atoms. The screened hybrid HSE06, the meta-GGA LAK and the GGA PBEsol are single points on its structures. Each functional's last run had a search for lower electronic states, and a free spin unless a note says otherwise. A hybrid gives the oxide the widest gap of these, and is the least suited to the metal. The learned potential PET-MAD relaxed 16 starts at this site. r²SCAN relaxed 2 of the resulting forms. Before r²SCAN's lowest form was chosen, another learned potential relaxed 64 distortions of the best so far, and r²SCAN relaxed 3 of the new forms that it gave. The lattice is the clean stack's. Every formation energy includes r²SCAN's step to a 4×4×1 mesh, which is +0.09 eV. The oxide's band edges are its bulk's in the same functional, lined up by the potential at its inner atoms. A glass's lie in the tails of its bands. The cell is neutral, so any charge on the defect comes from the electrodes, whose Fermi level sets it. Every value is for this cell's 8.6 × 10¹³ defects per cm², with no correction to a lone defect. Inside the oxide that density favours smaller charges, lowers a positive defect's levels and raises a negative one's. No value has vibrations or temperature.", "known_errors": "Against 10 measured barriers for electrons, in stacks with stoichiometric interfaces, HSE06 was 1.34 eV off on average (42% of their size), mostly too low. That failed our check, as it did no better between like cases than predicting no change. Against 8 measured barriers for electrons, in stacks with oxidised interfaces, HSE06 was 0.80 eV off on average (25% of their size), mostly too low. That failed our check, as it did no better between like cases than predicting no change. A defect's shift of the barrier had the measured sign in 9 of 9 cases in HSE06, as a median over sites, though 7 of those medians were under 0.1 eV. No formation energy or size of a shift was checked. Where this model's barriers differ from a real gate's, a defect inside the oxide can take another charge there, and its energy differs by about its charge times that. In r²SCAN, doubling the cell's area (at one k-point) lowered the formation energies of charged defects inside the oxide by 0.07 to 0.21 eV in HfO₂ (four cases, averaging 3.5% of their mean size) and by 0.4 to 0.5 eV in SiO₂ (three, 23%). It moved two in amorphous Al₂O₃ by −0.1 and +0.7 eV, the second of which had rebuilt the small cell's glass, and two at an interface by up to 0.06 eV. A harder search, from other random starts, agreed within 0.02 eV in 22 of 23 sampled cases, and lowered one O vacancy in a glass by 1.4 eV (23%). Both used only PET-MAD. Further starts from another learned potential lowered 5 of 50 cases by over 0.1 eV, by a median of 0.4 eV (19%) and up to 4.8, and the method says whether this case had those. No search annealed, so a lower form can still be missed, above all in a glass.", "notes": ["The barrier's shift is this form's, and not the defect's in general. In r²SCAN another form is 0.04 eV higher, and at this cell's density shifts it by −0.42 eV instead of +0.04."], "conventions": "A formation energy exchanges atoms with N₂ molecules. Edges and peaks count from the Fermi level, and the near atoms' places from the defect, with z rising through the oxide from interface 1 to 2. The barrier runs from the Fermi level to the oxide's conduction edge. The bands' shift fades towards a far electrode because the two are shorted. The barrier's shift follows that of the bands back to the nearer interface, and a positive one raises the electrode's effective work function.", "the_site_in_the_clean_stack_in_r²SCAN": [{"atom": "N111", "bonds_angstrom": ["Ti 2.01", "Ti 2.14", "Ti 2.14", "Ti 2.15", "Ti 2.16"], "bader_charge": -1.65}], "formation_energy_eV": {"HSE06": 2.18, "LAK": 2.56, "r²SCAN": 2.55, "PBEsol": 2.2}, "electron_barrier_of_the_clean_interface_eV": {"HSE06": 1.35, "LAK": 1.17, "r²SCAN": 1.09, "PBEsol": 0.96}, "shift_of_that_barrier_eV": {"HSE06": 0.07, "LAK": 0.05, "r²SCAN": 0.04, "PBEsol": 0.03}, "agreement_of_the_functionals": {"formation_energy": "the same sign in all, with a spread of 0.38 eV, or 16% of its mean size", "shift_of_the_barrier": "the same sign in all, with a spread of 0.04 eV"}, "relaxed_structure": {"r²SCAN": {"bonds_angstrom": {"Ti93": {"N59": 2.05, "N99": 2.11, "N103": 2.11, "N82": 2.12, "N89": 2.13}, "Ti116": {"O164": 1.8, "N106": 1.99, "N122": 2.11, "N112": 2.17, "N82": 2.3}, "Ti130": {"O271": 1.81, "N115": 2.0, "N105": 2.11, "N127": 2.17, "N103": 2.3}, "Ti123": {"O189": 1.82, "N120": 1.95, "N105": 2.11, "N89": 2.14, "N112": 2.16}, "Ti129": {"O264": 1.8, "N121": 1.98, "N122": 2.14, "N127": 2.14, "N99": 2.28}}, "distances_across_the_vacancy_angstrom": {"Ti130–Ti123": {"now": 3.15, "clean": 2.95}, "Ti116–Ti129": {"now": 3.17, "clean": 2.97}, "Ti130–Ti129": {"now": 3.23, "clean": 3.02}, "Ti93–Ti123": {"now": 3.2, "clean": 3.05}, "Ti116–Ti123": {"now": 3.29, "clean": 3.06}, "Ti93–Ti129": {"now": 3.29, "clean": 3.18}}, "largest_move_of_a_host_atom_angstrom": {"within 5 Å": 0.19, "beyond": 0.07}, "near_atoms_angstrom": {"Ti93": [0.02, -0.01, -2.05], "Ti130": [0.39, -2.19, 0.36], "Ti116": [-0.39, 2.2, 0.34], "Ti123": [-2.25, -0.5, 0.14], "Ti129": [2.25, 0.45, 0.33], "O271": [0.22, -1.61, 2.06], "O164": [-0.61, 1.69, 2.04], "O264": [1.88, 0.37, 2.1], "N82": [-0.39, 2.07, -1.95], "N103": [0.42, -2.08, -1.94], "N99": [2.08, 0.41, -1.94], "N89": [-2.06, -0.43, -1.99], "N112": [-2.47, 1.64, 0.07], "N127": [2.47, -1.66, 0.05], "N122": [1.69, 2.5, 0.11], "N105": [-1.66, -2.53, 0.05], "O189": [-2.31, -0.42, 1.96], "N59": [0.01, -0.01, -4.1], "N106": [-0.8, 4.14, 0.11], "N115": [0.84, -4.13, 0.17], "N120": [-4.16, -0.86, -0.01], "N121": [4.17, 0.87, 0.08]}}}, "other_minima_without_the_electronic_search": {"r²SCAN": [{"eV_higher": 0.04}, {"eV_higher": 0.41}, {"eV_higher": 1.08}]}, "electrons": {"HSE06": {"oxide_edges_nearest_the_defect_in_the_clean_stack_eV": {"valence": -3.43, "conduction": 1.35}, "bader_charges": {"Ti93": 1.52, "Ti116": 1.99, "Ti130": 1.99, "Ti123": 1.96, "Ti129": 1.99}, "their_changes_from_the_clean_stack": {"Ti93": -0.46, "Ti116": -0.15, "Ti130": -0.15, "Ti123": -0.15, "Ti129": -0.15}, "spin_on_the_near_atoms_muB": 0.0, "shift_of_the_oxide's_bands_eV_by_distance_from_that_interface": {"4 Å": 0.05, "8 Å": 0.04, "10 Å": 0.03, "13 Å": 0.02, "17 Å": 0.0}}, "LAK": {"oxide_edges_nearest_the_defect_in_the_clean_stack_eV": {"valence": -2.74, "conduction": 1.17}, "bader_charges": {"Ti93": 1.48, "Ti116": 1.99, "Ti130": 1.99, "Ti123": 1.97, "Ti129": 1.99}, "their_changes_from_the_clean_stack": {"Ti93": -0.52, "Ti116": -0.14, "Ti130": -0.14, "Ti123": -0.14, "Ti129": -0.14}, "spin_on_the_near_atoms_muB": 0.0, "shift_of_the_oxide's_bands_eV_by_distance_from_that_interface": {"4 Å": 0.04, "8 Å": 0.03, "10 Å": 0.02, "13 Å": 0.01, "17 Å": 0.0}}, "r²SCAN": {"oxide_edges_nearest_the_defect_in_the_clean_stack_eV": {"valence": -2.63, "conduction": 1.09}, "bader_charges": {"Ti93": 1.49, "Ti116": 1.93, "Ti130": 1.93, "Ti123": 1.9, "Ti129": 1.93}, "their_changes_from_the_clean_stack": {"Ti93": -0.44, "Ti116": -0.15, "Ti130": -0.15, "Ti123": -0.14, "Ti129": -0.15}, "spin_on_the_near_atoms_muB": 0.0, "shift_of_the_oxide's_bands_eV_by_distance_from_that_interface": {"4 Å": 0.03, "8 Å": 0.03, "10 Å": 0.02, "13 Å": 0.01, "17 Å": 0.0}}, "PBEsol": {"oxide_edges_nearest_the_defect_in_the_clean_stack_eV": {"valence": -2.3, "conduction": 0.96}, "bader_charges": {"Ti93": 1.45, "Ti116": 1.82, "Ti130": 1.82, "Ti123": 1.8, "Ti129": 1.82}, "their_changes_from_the_clean_stack": {"Ti93": -0.36, "Ti116": -0.15, "Ti130": -0.15, "Ti123": -0.14, "Ti129": -0.14}, "spin_on_the_near_atoms_muB": 0.0, "shift_of_the_oxide's_bands_eV_by_distance_from_that_interface": {"4 Å": 0.02, "8 Å": 0.02, "10 Å": 0.01, "13 Å": 0.01, "17 Å": 0.0}}}, "run_times": ["search of the defect's forms with the learned potential PET-MAD (281 atoms): 277 s on 16 vCPUs (AMD EPYC).", "relaxation with r²SCAN, 6 runs (281 to 282 atoms): 140 to 570 s each on 16 vCPUs (AMD EPYC, Intel Xeon).", "single point with r²SCAN, 4 runs (281 to 282 atoms): 323 to 1,033 s each on 32 vCPUs (AMD EPYC, Intel Xeon).", "relaxations with a learned potential, and not DFT (281 atoms): 13 s on one shared H100.", "single point with HSE06, 2 runs (281 to 282 atoms): 191 to 228 s each on one H200.", "single point with LAK, 2 runs (281 to 282 atoms): 669 to 980 s each on 32 vCPUs (AMD EPYC, Intel Xeon).", "single point with PBEsol, 2 runs (281 to 282 atoms): 450 to 576 s each on 32 vCPUs (AMD EPYC, Intel Xeon)."]}